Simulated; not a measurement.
{"formula": "LaMg2Ru", "space_group": "Cmcm", "property": "electric field gradients and quadrupole couplings", "method": {"name": "r²SCAN", "program": "dft", "known_error": "In our tests on 74 crystals, 83 quadrupole couplings of various elements lay typically 10% from the measured ones, and within 25% four times in five, though small ones can be far off."}, "notes": ["The gradients are for atoms at rest. Vzz is the tensor's principal value of largest size. A coupling is the size of eQVzz/h, for the isotope's tabulated quadrupole moment Q (Stone, IAEA, INDC(NDS)-0833, 2021)."], "caution": "Some of these results are doubtful; see the notes after them.", "structure": {"cell": {"a": 4.599, "b": 10.319, "c": 7.851}, "sites": [["La", "4c", 0, 0.0455, 0.25], ["Mg", "8f", 0, 0.3374, 0.0528], ["Ru", "4c", 0, 0.813, 0.25]], "relaxed_in": "r²SCAN", "starting_structure": "a calculated one from the Open Quantum Materials Database"}, "values": {"sites": {"La": {"Vzz_1e21_V_per_m2": 13.4, "asymmetry": 0.46, "Vzz_axis": "along b (towards a neighbouring Ru)", "isotope": "139La", "quadrupole_coupling_size_MHz": 66.8, "highest_NQR_line_MHz": 14.0}, "Mg": {"Vzz_1e21_V_per_m2": 1.02, "asymmetry": 0.04, "isotope": "25Mg", "quadrupole_coupling_size_MHz": 4.91, "highest_NQR_line_MHz": 1.47}, "Ru": {"Vzz_1e21_V_per_m2": 11.3, "asymmetry": 0.08, "isotope": "101Ru", "quadrupole_coupling_size_MHz": 126, "highest_NQR_line_MHz": 37.7}}}, "ground_state": {"method": "r²SCAN", "program": "dft", "energy_above_hull_meV_per_atom": 29, "magnetic_order": "none"}, "notes_on_the_results": {"notes": ["At Mg and Ru, a coarser mesh of k-points may change the gradient by up to a quarter, or by 0.04 × 10²¹ V/m² where it is small.", "The remaining notes are on the crystal's structure and ground state.", "The crystal lies 29 meV per atom above another structure of this formula, one built by analogy with a form of Ca₂LaRu, in space group Pnma."]}, "run_times": {"this_property": ["r²SCAN single point with electric field gradients, 2 runs (8 atoms): 15 s (1,024 k-points) and 19 s (2,240 k-points) on 16 vCPUs (AMD EPYC)."]}}